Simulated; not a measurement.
{"formula": "Sb4O4(SO4)(OH)2", "space_group": "Pca2_1", "property": "orbital make-up of the electronic states", "method": {"name": "r²SCAN, with Löwdin's projections of the states", "program": "our DFT code", "known_error": "In our tests on 61 crystals, our DFT code and VASP agreed within 0.05 eV on a centre and 1 point on a share nine times in ten, but another choice of orbitals often changes a share by 10 to 60% of itself, and typically moves a centre by 0.1 eV, or by 0.3 for an early metal's d and 0.7 for a metal's p."}, "notes": ["Our DFT code projects the states on free atoms' orbitals, made orthogonal by Löwdin's method, and our own script averages over energy, so counts and shares are approximate.", "A shell's centre is the mean energy of the middle 80% of its filled states, over all its element's atoms, and its marks are the means around their 10% and 90% points. Its count includes its share of the bonds, so a formally empty shell has one too.", "What a shell has below the lowest energy that is counted, as in the 2s bands of N, O and F, is left out, so its count can be short.", "Energies are from the valence-band top, and states are counted down to −12 eV, or −17 for Sb 5s. A shell may have gaps between its marks, so its centre is a mean and needn't be a level. Weight in a distant band can pull a mark far out, and the centre too.", "The shares of the highest filled and the lowest empty state are means over any states that are degenerate with them. Those within 0.3 eV can differ, since a flatter band nearby can outweigh that state.", "The rest of the states lies in shells that aren't named, such as most elements' outer s, or in no orbital, as between the atoms.", "These states are calculated without spin–orbit coupling, which would split Sb 5p.", "The remaining notes are on the crystal's structure and ground state.", "The gap in r²SCAN is typically 20 to 30% too narrow, by our tests."], "values": {"filled_shells": {"Sb 5s": {"electrons_per_atom": 1.6, "centre_eV": -5.89, "lower_mark_eV": -9.5, "upper_mark_eV": -0.5}, "Sb 5p": {"electrons_per_atom": 1.5, "centre_eV": -3.49, "lower_mark_eV": -6.4, "upper_mark_eV": -0.6}, "O 2p": {"electrons_per_atom": 5.0, "centre_eV": -3.39, "lower_mark_eV": -7.4, "upper_mark_eV": -1.0}, "H 1s": {"electrons_per_atom": 0.3, "centre_eV": -6.26, "lower_mark_eV": -8.8, "upper_mark_eV": -4.1}, "S 3p": {"electrons_per_atom": 1.2, "centre_eV": -6.62, "lower_mark_eV": -7.6, "upper_mark_eV": -4.2}}, "shares_within_0.3_eV_of_the_valence_band_top_percent": {"O 2p": 56, "Sb 5s": 23, "Sb 5p": 18, "the rest": 2}, "shares_within_0.3_eV_of_the_conduction_band_bottom_percent": {"Sb 5p": 71, "O 2p": 10, "Sb 5s": 2, "H 1s": 1, "S 3p": 1, "the rest": 16}, "shares_of_the_highest_filled_state_percent": {"O 2p": 52, "Sb 5s": 27, "Sb 5p": 19, "the rest": 2}, "shares_of_the_lowest_empty_state_percent": {"Sb 5p": 73, "O 2p": 6, "Sb 5s": 2, "S 3p": 1, "H 1s": 1, "the rest": 17}}, "structure": {"cell": {"a": 5.803, "b": 11.307, "c": 15.024}, "sites": [["Sb", "4a", 0.021, 0.1382, 0], ["Sb", "4a", 0.0527, 0.3586, 0.484], ["Sb", "4a", 0.1034, 0.4123, 0.1587], ["Sb", "4a", 0.1543, 0.0928, 0.3188], ["O", "4a", 0.0383, 0.2916, 0.7703], ["O", "4a", 0.0719, 0.0104, 0.8844], ["O", "4a", 0.1162, 0.4904, 0.5861], ["O", "4a", 0.1542, 0.8879, 0.2201], ["O", "4a", 0.1479, 0.7516, 0.8177], ["O", "4a", 0.1848, 0.294, 0.0669], ["O", "4a", 0.2043, 0.1922, 0.428], ["O", "4a", 0.2235, 0.0369, 0.0714], ["O", "4a", 0.2266, 0.698, 0.6636], ["O", "4a", 0.2198, 0.4475, 0.9134], ["H", "4a", 0.1413, 0.3976, 0.8703], ["H", "4a", 0.1385, 0.9846, 0.111], ["S", "4a", 0.1817, 0.7623, 0.2441]], "relaxed_in": "r²SCAN", "starting_structure": "a measured one from the Crystallography Open Database"}, "ground_state": {"method": "r²SCAN", "program": "our DFT code", "energy_above_hull_meV_per_atom": 0, "magnetic_order": "none"}, "run_times": {"this_property": ["Our DFT code, r²SCAN single point with density of states (68 atoms, 45 k-points, 200-point k-mesh for the density of states): 11 min on 16 vCPUs (Intel Xeon)."]}}